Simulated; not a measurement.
{"compound": "Ni(S2CNEt2)2", "formula": "C10H20N2NiS4", "g_per_mol": 355.2, "ligands_with_charges_guessed_from_their_bond_lengths": {"S2CNEt2": "CCN(CC)C(=S)[S-], bound by 2 S"}, "crystal": "The start is a measured structure (at 290 K, Selvaraju et al., 1995, doi:10.1107/S0108270194010292; COD 2003367). As it's used here, it's in P2_1/c and is made of molecules, with 2 C10H20N2NiS4 in a primitive cell.", "method": "Plane-wave PAW DFT in VASP 6.6.1, at 520 eV, without spin–orbit coupling. rev-vdW-DF2 relaxed the crystal, with its cell and in its starting symmetry unless a mode at Γ proved clearly unstable, and the free molecule. r²SCAN-D4, r²SCAN+rVV10 and, in all but the dearest crystals, PBE0-D4 are single points on those structures. The compound is taken to stay this crystal and to evaporate whole: melting, other crystal forms, the loss of a ligand and decomposition weren't calculated, so a value doesn't show that it can be sublimed. Each molecule is in a cube that keeps it over 9 Å from its images, with a dipole correction. The crystal's k-mesh is 3×2×2 for its energies, in a primitive cell of 5.9×11.4×11.6 Å. PBE0's exact exchange is cut off at 7 Å in both phases. No larger or smaller molecule was tried in the vapour. Every method shares rev-vdW-DF2's harmonic vibrations. The crystal has no thermal expansion or disorder, which overstates the entropy of sublimation and the pressure. The gas is ideal, with one conformer and any mirror image. Above its melting point the real pressure is the liquid's, which is lower. The vibrations come from finite differences, of 0.015 Å in the gas and 0.015 Å in the crystal, in a cell of 148 atoms at one k-point, with Phonopy and no dipole–dipole correction. Imaginary modes count as real, and none as under 8 cm⁻¹. By our own approximation, each group that can turn has a weak further spring, so that its entropy tends to a free rotor's and doesn't grow without limit.", "known_errors": ["In a check against measurements, rev-vdW-DF2 met our marks for enthalpies and temperatures, but missed our mark for changes between like compounds. They're mostly halides, carbonyls, cyclopentadienyls and β-diketonates, with no amide or alkoxide. Some vibrations, single points and gases' shapes were redone after its first scores.", "On 69 measured crystals the enthalpy's mean error was 13% in rev-vdW-DF2, 13% in r²SCAN-D4, 19% in r²SCAN+rVV10 and 11% in PBE0-D4, with biases of +8%, +3%, +17% and +3%. Part of that is the measurements', as two of one compound differ by 13% on average, in the 39 that have several. In rev-vdW-DF2 the change between 92 like pairs was off by 14 kJ/mol (81% of its mean size), with the right sign in 40 of the 53 changes of 10 kJ/mol or more.", "On 29, the kelvins at which a measured pressure is reached were off by 8%, 12%, 8% and 12%, in that order of methods, and the pressures by a mean 1.0, 1.6, 1.0 and 1.7 powers of ten. For the 16 metal-organics, hypothetical packings included, log10 of the calculated pressure over the measured one averaged +1.2, +1.9, +0.1 and +2.4, and 9 M(acac)3's entropies of sublimation were 12 to 20% too high, which r²SCAN+rVV10's high enthalpies offset.", "Hypothetical packings were off by 24% in 25 enthalpies and 15% in 6 temperatures, in rev-vdW-DF2. The worst temperature, ZrBr4's, was off by -44%.", "A second DFT program, our DFT code, repeated 44 early crystals' static energies on the same structures. It differed by a mean 1.5% in r²SCAN+rVV10, but was always lower in rev-vdW-DF2: by 4 to 7% for compounds with carbon, and by up to 18% for halides.", "In small crystals, 680 eV (six tested) or finer grids (five) moved the static energies by 0.6% at most. Another 3 Å on the least vacuum and the mesh's least repeat (eleven) moved them by up to 0.3%, or 2% in SbI3. A larger cell for the vibrations moved six crystals' entropies by up to 1.6%, and their lowest optical modes by up to 7%, but in 39 whose first cell had forces of over 0.04 eV/Å it moved the entropy by up to 6%, and in 17 of those a low mode by 10 to 58%. ", "For a random 30 early molecules of over 35 atoms, a longer search of the gas's shapes, from another seed, gained at most 0.6 kJ/mol (0.3% of the static energy). "], "spin": {"net_unpaired_electrons": "0", "about": "The lowest that was found in r²SCAN, for the molecule in its starting shape. It's held in both phases, with the crystal's molecules parallel.", "others_in_kJ_per_mol_above_it": {"2": 99}}, "sublimation": [{"change": "Ni(S2CNEt2)2, crystal → Ni(S2CNEt2)2, gas", "static_energy_kJ_per_mol": {"rev-vdW-DF2": 165.5, "r²SCAN-D4": 153.7, "r²SCAN+rVV10": 166.9, "PBE0-D4": 154.9, "range": "13.2 kJ/mol, 8% of their mean size"}, "enthalpy_at_298_K_kJ_per_mol": {"rev-vdW-DF2": 162.5, "r²SCAN-D4": 150.7, "r²SCAN+rVV10": 164.0, "PBE0-D4": 151.9, "range": "13.3 kJ/mol, 8% of their mean size"}, "entropy_at_298_K_and_1_bar_J_per_mol_K": 248, "zero_point_change_kJ_per_mol": -2.4}], "vapour_pressure_over_the_crystal": {"°C": [25, 225, 275, 325], "log10_Pa": {"r²SCAN-D4": [-8.5, 2.1, 3.5, 4.6], "r²SCAN+rVV10": [-10.8, 0.7, 2.2, 3.5], "PBE0-D4": [-8.7, 1.9, 3.4, 4.5]}, "K_at_which_it_is_133_Pa_(1_Torr)": {"rev-vdW-DF2": 540, "r²SCAN-D4": 500, "r²SCAN+rVV10": 545, "PBE0-D4": 504, "range": "45 K, 9% of their mean size"}}, "parts_of_the_first_static_energy_kJ_per_mol": {"parting_the_rigid_molecules_in_rev-vdW-DF2": 169.2, "their_relaxing_in_the_gas_in_rev-vdW-DF2": -3.7, "the_D4_term_of_r²SCAN-D4": 82.4, "the_D4_term_of_PBE0-D4": 143.9}, "in_rev-vdW-DF2": {"mean_bonds_Å": {"measured": {"Ni–S": 2.199}, "relaxed_crystal": {"Ni–S": 2.199}, "gas": {"Ni–S": 2.198}}, "crystal": {"density_g_per_cm3": 1.517, "short_contacts_between_molecules_Å": {"S···H": 2.83, "C···H": 2.72, "S···S": 3.71, "Ni···C": 3.47}, "lowest_optical_modes_at_Γ_cm-1": "35 39 51 52 55 59 60 63 64 67 70 74", "space_group": "P2_1/c", "hall_symbol": "-P 2ybc", "cell_Å_and_degrees": [5.926, 11.352, 11.612, 90.0, 95.394, 90.0], "fractional_sites": "Ni 0.5000 0.0000 0.0000; S 0.8101 0.0452 0.1104; S 0.4029 0.1707 0.0698; N 0.7396 0.2486 0.2262; C 0.6644 0.1686 0.1483; C 0.6560 0.4554 0.1686; C 0.9204 0.1693 0.4103; C 0.6045 0.3537 0.2478; C 0.9561 0.2327 0.2974; H 0.6051 0.4337 0.0774; H 0.8384 0.4760 0.1782; H 0.5634 0.5347 0.1921; H 0.8490 0.0807 0.3925; H 0.8035 0.2192 0.4602; H 0.0830 0.1602 0.4638; H 0.6432 0.3784 0.3396; H 0.4237 0.3296 0.2360; H 0.0292 0.3211 0.3144; H 0.0717 0.1834 0.2461"}, "gas": {"Ni(S2CNEt2)2": {"search": "The learned potential OrbMol-v2 relaxed 40 shaken starts, with any groups turned, and no other isomer tried. DFT relaxed the shape that it has in the crystal's start, and the potential's lowest. They ended within 0.3 kJ/mol.", "ligand_atoms_at_bonding_distance": "Ni has 4 S", "dipole_D": 0.0, "symmetry_within_0.3_Å": {"symmetry_number": 2}, "lowest_modes_cm-1": "15 33 42 43 70 71 76 77 83 100 117 126", "structure_Å": "Ni 0.000 0.000 0.000; S 1.133 -1.811 0.521; S 0.880 0.603 1.922; S -1.133 1.811 -0.521; S -0.880 -0.603 -1.922; N 2.390 -1.434 2.900; N -2.390 1.434 -2.900; C 1.594 -0.957 1.935; C -1.594 0.957 -1.935; C 4.025 0.172 3.857; C 2.049 -3.816 3.513; C -4.025 -0.172 -3.857; C -2.049 3.816 -3.513; C 2.735 -0.618 4.068; C 2.943 -2.789 2.823; C -2.735 0.618 -4.068; C -2.943 2.789 -2.823; H 3.914 0.861 3.008; H 4.876 -0.496 3.657; H 4.259 0.762 4.756; H 1.062 -3.847 3.030; H 1.910 -3.576 4.578; H 2.500 -4.817 3.446; H -3.914 -0.861 -3.008; H -4.876 0.496 -3.657; H -4.259 -0.762 -4.756; H -1.062 3.847 -3.030; H -1.910 3.576 -4.578; H -2.500 4.817 -3.446; H 2.824 -1.298 4.931; H 1.892 0.061 4.265; H 3.945 -2.763 3.283; H 3.073 -3.040 1.759; H -2.824 1.298 -4.931; H -1.892 -0.061 -4.265; H -3.945 2.763 -3.283; H -3.073 3.040 -1.759"}}}, "run_times": ["r²SCAN single point on a molecule, to choose its spin, in VASP, 2 runs (37 atoms): 83 to 109 s each on 16 vCPUs (AMD EPYC).", "rev-vdW-DF2 relaxation of a crystal and its cell in VASP (74 atoms): 603 s on 16 vCPUs (AMD EPYC).", "rev-vdW-DF2 force constants of a crystal by finite differences in VASP, 4 runs (148 atoms): 4,474 to 7,930 s each on 16 vCPUs (AMD EPYC, Intel Xeon).", "phonons and free energies from the force constants, in Phonopy, 2 runs (74 atoms): 3 s each on 4 vCPUs (AMD EPYC, Intel Xeon).", "single points on a crystal, up to r²SCAN+rVV10, in VASP (74 atoms): 252 s on 16 vCPUs (AMD EPYC).", "single points on a crystal, up to PBE0, in VASP (74 atoms): 4,358 s on 16 vCPUs (AMD EPYC).", "rev-vdW-DF2 single point on a molecule in its crystal's shape, in VASP (37 atoms): 212 s on 16 vCPUs (AMD EPYC).", "a search of a molecule's shapes, with the learned potential OrbMol-v2 (37 atoms): 92 s on 8 vCPUs (AMD EPYC).", "rev-vdW-DF2 relaxation of a molecule in VASP, 2 runs (37 atoms): 485 to 673 s each on 16 vCPUs (AMD EPYC).", "rev-vdW-DF2 force constants of a molecule by finite differences in VASP, 2 runs (37 atoms): 1,509 to 2,268 s each on 16 vCPUs (AMD EPYC, Intel Xeon).", "single points on a molecule, up to r²SCAN+rVV10, in VASP (37 atoms): 664 s on 16 vCPUs (AMD EPYC).", "single points on a molecule, up to PBE0, in VASP (37 atoms): 303 s on 16 vCPUs (AMD EPYC)."]}